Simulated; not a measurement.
{"material": "ScCu on ZnTe(110)", "family": "metallic compounds on III–V and II–VI semiconductors", "design": {"semiconductor": "ZnTe", "face": "(110)", "contact": "ScCu"}, "name": "ScCu on ZnTe(110)", "semiconductor": "ZnTe", "semiconductor_face": "(110)", "contact": "ScCu", "contact_structure": "relaxed from COD 1523972", "contact_space_group": "Pm-3m", "spin": "none, so any magnetic order is left out", "terminating_element": null, "segregated_element": null, "method": "Periodic cells of alternating semiconductor and contact, each with two interfaces and its own orientation of the contact, which takes the strain. The learned potential PET-MAD chose each cell's endings and arrangement. Our DFT code then relaxed all but the semiconductor's middle in r²SCAN (PAW, 480 eV). A barrier joins r²SCAN's Fermi level to the bulk's HSE06 band edges through the electrostatic potential in that middle, with spin–orbit coupling in the valence edge. It and the interface energy are means of the cell's two interfaces. The interface energy is against the bulk semiconductor and the strained contact, whose strain energy is the learned potential's, at the chemical potentials given, which are in the middle of any range that is left free, and against the pure element for any added atoms. That with no reservoir has each cell at the potentials that favour it least, of those that the two crystals allow. A relaxation has settled once its forces are under 0.12 eV/Å and the next step promises under 0.03 eV, or once they are under 0.35 eV/Å and two steps have gained under 0.03 eV.", "check_against_measurements": {"summary": "This method failed its comparison with measurements on such contacts. Against 47 published barriers of cleanly laid contacts on III–V crystals, nearly all pure metals and two on an antimony-covered face, it was 0.30 eV off (root mean square), and 0.19 eV too low on average. The difference between two contacts on one crystal was 0.22 eV off, which is worse than the 0.17 eV of predicting none, though the difference between two semiconductors under one metal did beat that. These compounds, the ordered alloys and interface energies are unchecked. So these values are this method's, and aren't known to be a real contact's.", "properties": {}}, "notes": ["every interface is clean and at 0 K; the search lets the outer 3 to 4 Å of each crystal mix, which for a reactive metal can take up most or all of the contact, as that may be only 11 Å thick", "the search is short and can miss the lowest arrangement, and the barriers have no image lowering or band bending", "the k-mesh is shifted to leave out the zone's centre, so states at a band's very edge aren't sampled; a negative barrier means that the Fermi level lies in the band, and its size is rough", "VASP supplied the band edges' small steps from the k-mesh to the true extrema, and the spin–orbit shift", "the comparison with measurements above has no II–VI crystal; in a separate one, electron barriers on ZnS, ZnTe and CdTe were nearly 0.4 eV too low"], "caution": "Some of these results are doubtful; see the notes after them.", "electron_barrier_eV": 0.72, "hole_barrier_eV": 1.24, "hse06_band_gap_eV": 1.96, "interface_energy_J_per_m2": -0.68, "interface_energy_with_no_reservoir_J_per_m2": -0.18, "values_are": "means over the cells", "cells_without_a_result": 0, "barrier_standard_error_eV": 0.17, "barrier_standard_error_is": "from these cells' scatter", "chemical_potentials_against_the_elements_eV": {"Zn": -0.57, "Te": -0.57, "Sc": -0.29, "Cu": -0.29}, "cells": [{"contact_face": "(100)", "contact_strains_percent": [0.2, -5.5], "area_angstrom2": 79.3, "formula": "Cu32Sc39Te42Zn38", "electron_barrier_eV": 0.54, "hole_barrier_eV": 1.42, "interface_energy_J_per_m2": -0.46, "rough_electron_barriers_at_the_semiconductors_upper_and_lower_faces_from_the_field_in_its_middle_eV": [0.46, 0.62], "k_mesh": [4, 2, 1], "largest_force_eV_per_angstrom": 0.073, "relaxation_settled": true, "thickest_mixed_layer_angstrom": 3.4, "contact_atoms": 71, "contact_atoms_over_3.6_angstrom_from_the_semiconductors": 35, "structure_from_the_learned_potential": {"lattice_angstrom": [[0.0, 6.115, 0.0], [-12.971, 0.0, 0.0], [6.528, -1.685, 44.3]], "species": ["Cu", "Cu", "Cu", "Cu", "Cu", "Cu", "Cu", "Cu", "Zn", "Zn", "Sc", "Sc", "Sc", "Zn", "Sc", "Sc", "Te", "Sc", "Te", "Sc", "Te", "Te", "Te", "Zn", "Te", "Te", "Zn", "Zn", "Zn", "Te", "Zn", "Te", "Zn", "Te", "Te", "Zn", "Te", "Te", "Zn", "Zn", "Te", "Te", "Te", "Zn", "Zn", "Zn", "Te", "Te", "Te", "Zn", "Zn", "Zn", "Te", "Te", "Te", "Zn", "Zn", "Zn", "Te", "Te", "Te", "Zn", "Zn", "Zn", "Te", "Te", "Te", "Zn", "Zn", "Zn", "Te", "Te", "Te", "Zn", "Zn", "Zn", "Te", "Zn", "Zn", "Te", "Zn", "Te", "Zn", "Te", "Zn", "Zn", "Te", "Te", "Sc", "Te", "Te", "Sc", "Te", "Sc", "Te", "Te", "Sc", "Sc", "Sc", "Sc", "Sc", "Zn", "Zn", "Cu", "Cu", "Cu", "Cu", "Cu", "Cu", "Cu", "Cu", "Sc", "Sc", "Sc", "Sc", "Sc", "Sc", "Sc", "Sc", "Cu", "Cu", "Cu", "Cu", "Cu", "Cu", "Cu", "Cu", "Sc", "Sc", "Sc", "Sc", "Sc", "Sc", "Sc", "Sc", "Cu", "Cu", "Cu", "Cu", "Cu", "Cu", "Cu", "Cu", "Sc", "Sc", "Sc", "Sc", "Sc", "Sc", "Sc", "Sc"], "cartesian_positions_angstrom": [[-8.831, 4.639, -18.202], [-12.626, 4.668, -18.172], [-12.848, 2.251, -17.874], [-5.818, 1.585, -18.35], [-5.883, 4.874, -18.308], [-2.387, 1.905, -17.931], [-2.306, 4.575, -17.952], [-7.673, 0.285, -17.325], [-4.405, 3.084, -16.874], [-8.61, 2.457, -17.23], [-0.695, 6.247, -16.358], [-4.02, 6.205, -16.68], [-1.83, 3.26, -15.664], [-6.403, 1.624, -15.892], [-10.602, 4.512, -16.118], [-6.833, 4.393, -15.84], [-11.029, 1.481, -16.026], [-8.611, 1.602, -14.231], [-12.818, 4.589, -14.095], [-4.523, 1.858, -13.978], [-4.274, 4.795, -14.109], [-8.798, 4.635, -13.812], [-2.176, 1.654, -12.134], [-12.93, 6.178, -11.982], [-10.775, 1.637, -12.01], [-6.547, 1.544, -11.888], [-4.257, 6.108, -11.718], [-8.793, 6.106, -11.57], [-2.118, 3.043, -9.826], [-12.973, 4.633, -9.806], [-10.84, 3.045, -9.76], [-4.304, 4.547, -9.684], [-6.482, 3.061, -9.676], [-8.655, 4.532, -9.571], [-2.144, 1.547, -7.629], [-0.009, 6.089, -7.569], [-10.84, 1.538, -7.591], [-6.471, 1.512, -7.563], [-4.288, 0.012, -7.527], [-8.669, 0.048, -7.485], [0.0, 4.586, -5.405], [-8.647, 4.586, -5.405], [-4.324, 4.586, -5.405], [-10.809, 3.057, -5.405], [-6.486, 3.057, -5.405], [-2.162, 3.057, -5.405], [-10.809, 1.529, -3.243], [-6.486, 1.529, -3.243], [-2.162, 1.529, -3.243], [-8.647, 0.0, -3.243], [-4.324, 0.0, -3.243], [0.0, 0.0, -3.243], [-8.647, 4.586, -1.081], [-4.324, 4.586, -1.081], [0.0, 4.586, -1.081], [-6.486, 3.057, -1.081], [-2.162, 3.057, -1.081], [-10.809, 3.057, -1.081], [-6.486, 1.529, 1.081], [-2.162, 1.529, 1.081], [-10.809, 1.529, 1.081], [-4.324, 0.0, 1.081], [0.0, 0.0, 1.081], [-8.647, 0.0, 1.081], [-4.324, 4.586, 3.243], [0.0, 4.586, 3.243], [-8.647, 4.586, 3.243], [-2.162, 3.057, 3.243], [-10.809, 3.057, 3.243], [-6.486, 3.057, 3.243], [-2.162, 1.529, 5.405], [-10.809, 1.529, 5.405], [-6.486, 1.529, 5.405], [0.0, 0.0, 5.405], [-8.647, 0.0, 5.405], [-4.324, 0.0, 5.405], [-12.943, 4.431, 7.421], [-10.717, 3.051, 7.516], [-2.244, 3.049, 7.556], [-8.639, 4.634, 7.572], [-6.534, 3.035, 7.582], [-4.382, 4.6, 7.682], [-12.636, 6.087, 9.323], [-2.017, 1.26, 9.588], [-8.592, 6.139, 9.695], [-4.547, 0.127, 9.789], [-10.701, 1.73, 9.828], [-6.617, 1.773, 9.926], [-0.053, 1.982, 11.686], [-12.692, 4.888, 11.673], [-8.892, 4.762, 12.021], [-2.304, 5.88, 12.414], [-5.173, 5.56, 12.433], [-8.667, 1.715, 12.48], [-2.805, 2.744, 12.739], [-11.205, 1.84, 14.068], [-11.004, 4.919, 14.103], [-7.266, 4.768, 14.426], [-4.777, 1.458, 14.542], [-1.146, 1.739, 14.883], [-3.882, 4.489, 14.858], [-7.539, 1.755, 15.088], [-1.099, 4.956, 15.018], [-9.373, 3.378, 15.898], [-9.272, 6.092, 16.035], [-12.235, 3.417, 16.155], [-2.915, 0.315, 16.37], [-5.752, 3.189, 16.391], [-12.241, 6.108, 16.27], [-5.779, 6.054, 16.432], [-2.881, 2.871, 16.624], [-4.421, 1.57, 18.214], [-0.972, 1.562, 18.008], [-10.736, 1.7, 17.727], [-7.616, 1.552, 17.886], [-4.251, 4.661, 18.098], [-1.038, 4.627, 17.755], [-10.725, 4.736, 18.011], [-7.683, 4.59, 17.636], [-6.146, 3.278, 19.49], [-2.533, 3.059, 19.578], [-12.512, 3.187, 19.577], [-8.952, 3.233, 19.662], [-6.154, -0.122, 19.494], [-2.534, 0.116, 19.666], [-12.523, 0.008, 19.586], [-8.932, -0.062, 19.669], [-4.274, 1.601, 21.414], [-1.059, 1.603, 21.418], [-10.746, 1.582, 20.951], [-7.372, 1.586, 21.195], [-4.288, 4.627, 21.244], [-1.063, 4.648, 21.248], [-10.785, 4.637, 21.202], [-7.446, 4.64, 21.512], [-5.55, 3.331, 23.261], [-2.862, 3.24, 23.14], [-12.141, 2.984, 22.921], [-9.249, 2.984, 22.7], [-5.54, -0.103, 23.18], [-2.847, -0.073, 23.026], [-12.134, 0.171, 22.9], [-9.24, 0.202, 22.705], [-4.177, 1.608, 24.825], [-0.974, 1.476, 24.517], [-10.582, 1.602, 24.65], [-7.439, 1.613, 24.276], [-4.135, 4.733, 25.358], [-0.904, 4.588, 24.327], [-10.521, 4.659, 24.44], [-7.454, 4.719, 24.7]]}, "structure_relaxed_in_r2scan": {"lattice_angstrom": [[0.0, 6.115, 0.0], [-12.971, 0.0, 0.0], [6.553, -1.702, 44.249]], "species": ["Cu", "Cu", "Cu", "Cu", "Cu", "Cu", "Cu", "Cu", "Zn", "Zn", "Sc", "Sc", "Sc", "Zn", "Sc", "Sc", "Te", "Sc", "Te", "Sc", "Te", "Te", "Te", "Zn", "Te", "Te", "Zn", "Zn", "Zn", "Te", "Zn", "Te", "Zn", "Te", "Te", "Zn", "Te", "Te", "Zn", "Zn", "Te", "Te", "Te", "Zn", "Zn", "Zn", "Te", "Te", "Te", "Zn", "Zn", "Zn", "Te", "Te", "Te", "Zn", "Zn", "Zn", "Te", "Te", "Te", "Zn", "Zn", "Zn", "Te", "Te", "Te", "Zn", "Zn", "Zn", "Te", "Te", "Te", "Zn", "Zn", "Zn", "Te", "Zn", "Zn", "Te", "Zn", "Te", "Zn", "Te", "Zn", "Zn", "Te", "Te", "Sc", "Te", "Te", "Sc", "Te", "Sc", "Te", "Te", "Sc", "Sc", "Sc", "Sc", "Sc", "Zn", "Zn", "Cu", "Cu", "Cu", "Cu", "Cu", "Cu", "Cu", "Cu", "Sc", "Sc", "Sc", "Sc", "Sc", "Sc", "Sc", "Sc", "Cu", "Cu", "Cu", "Cu", "Cu", "Cu", "Cu", "Cu", "Sc", "Sc", "Sc", "Sc", "Sc", "Sc", "Sc", "Sc", "Cu", "Cu", "Cu", "Cu", "Cu", "Cu", "Cu", "Cu", "Sc", "Sc", "Sc", "Sc", "Sc", "Sc", "Sc", "Sc"], "cartesian_positions_angstrom": [[-8.813, 4.639, -18.131], [-12.618, 4.658, -18.141], [-12.848, 2.248, -17.891], [-5.812, 1.617, -18.358], [-5.88, 4.868, -18.327], [-2.357, 1.934, -17.884], [-2.287, 4.587, -17.929], [-7.632, 0.302, -17.322], [-4.39, 3.084, -16.888], [-8.633, 2.427, -17.262], [-0.66, 6.246, -16.375], [-4.018, 6.21, -16.736], [-1.802, 3.306, -15.696], [-6.384, 1.682, -15.914], [-10.612, 4.508, -16.112], [-6.826, 4.434, -15.842], [-11.012, 1.498, -16.021], [-8.564, 1.581, -14.301], [-12.82, 4.608, -14.076], [-4.568, 1.883, -13.99], [-4.279, 4.786, -14.137], [-8.786, 4.616, -13.807], [-2.192, 1.642, -12.096], [-12.943, 6.188, -11.992], [-10.785, 1.63, -11.986], [-6.563, 1.505, -11.868], [-4.27, 6.084, -11.745], [-8.815, 6.092, -11.593], [-2.126, 3.04, -9.839], [-12.98, 4.631, -9.795], [-10.851, 3.038, -9.774], [-4.31, 4.548, -9.677], [-6.487, 3.059, -9.71], [-8.665, 4.528, -9.572], [-2.147, 1.55, -7.608], [-0.014, 6.089, -7.59], [-10.843, 1.538, -7.571], [-6.473, 1.52, -7.554], [-4.293, 0.018, -7.548], [-8.67, 0.05, -7.511], [0.0, 4.586, -5.405], [-8.647, 4.586, -5.405], [-4.324, 4.586, -5.405], [-10.809, 3.057, -5.405], [-6.486, 3.057, -5.405], [-2.162, 3.057, -5.405], [-10.809, 1.529, -3.243], [-6.486, 1.529, -3.243], [-2.162, 1.529, -3.243], [-8.647, 0.0, -3.243], [-4.324, 0.0, -3.243], [0.0, 0.0, -3.243], [-8.647, 4.586, -1.081], [-4.324, 4.586, -1.081], [0.0, 4.586, -1.081], [-6.486, 3.057, -1.081], [-2.162, 3.057, -1.081], [-10.809, 3.057, -1.081], [-6.486, 1.529, 1.081], [-2.162, 1.529, 1.081], [-10.809, 1.529, 1.081], [-4.324, 0.0, 1.081], [0.0, 0.0, 1.081], [-8.647, 0.0, 1.081], [-4.324, 4.586, 3.243], [0.0, 4.586, 3.243], [-8.647, 4.586, 3.243], [-2.162, 3.057, 3.243], [-10.809, 3.057, 3.243], [-6.486, 3.057, 3.243], [-2.162, 1.529, 5.405], [-10.809, 1.529, 5.405], [-6.486, 1.529, 5.405], [0.0, 0.0, 5.405], [-8.647, 0.0, 5.405], [-4.324, 0.0, 5.405], [-12.937, 4.438, 7.409], [-10.714, 3.053, 7.548], [-2.244, 3.057, 7.592], [-8.632, 4.635, 7.56], [-6.526, 3.029, 7.607], [-4.377, 4.611, 7.675], [-12.654, 6.06, 9.357], [-2.01, 1.264, 9.586], [-8.59, 6.135, 9.71], [-4.529, 0.11, 9.857], [-10.717, 1.71, 9.826], [-6.6, 1.746, 9.899], [-0.065, 1.974, 11.746], [-12.69, 4.893, 11.704], [-8.868, 4.759, 12.015], [-2.31, 5.896, 12.427], [-5.18, 5.616, 12.492], [-8.778, 1.767, 12.537], [-2.798, 2.796, 12.793], [-11.247, 1.847, 14.111], [-10.956, 4.916, 14.125], [-7.267, 4.784, 14.46], [-4.786, 1.497, 14.61], [-1.151, 1.695, 14.908], [-3.916, 4.535, 14.879], [-7.574, 1.801, 15.098], [-1.105, 4.924, 15.027], [-9.403, 3.424, 15.886], [-9.275, 6.086, 16.02], [-12.246, 3.439, 16.142], [-2.936, 0.336, 16.352], [-5.77, 3.237, 16.412], [-12.256, 6.099, 16.264], [-5.792, 6.013, 16.455], [-2.885, 2.87, 16.63], [-4.41, 1.569, 18.204], [-0.97, 1.561, 18.019], [-10.764, 1.716, 17.683], [-7.654, 1.544, 17.913], [-4.253, 4.649, 18.116], [-1.062, 4.627, 17.768], [-10.739, 4.751, 18.009], [-7.716, 4.584, 17.692], [-6.16, 3.29, 19.443], [-2.521, 3.041, 19.563], [-12.534, 3.219, 19.537], [-8.94, 3.248, 19.7], [-6.17, -0.146, 19.454], [-2.52, 0.111, 19.692], [-12.569, -0.03, 19.593], [-8.911, -0.079, 19.71], [-4.251, 1.599, 21.399], [-1.061, 1.58, 21.414], [-10.754, 1.585, 20.888], [-7.345, 1.589, 21.164], [-4.3, 4.617, 21.214], [-1.065, 4.618, 21.26], [-10.81, 4.643, 21.164], [-7.44, 4.641, 21.505], [-5.502, 3.354, 23.282], [-2.874, 3.26, 23.152], [-12.106, 2.957, 22.923], [-9.255, 2.956, 22.599], [-5.492, -0.137, 23.218], [-2.862, -0.101, 22.995], [-12.098, 0.196, 22.878], [-9.248, 0.228, 22.63], [-4.139, 1.612, 24.806], [-0.953, 1.507, 24.475], [-10.517, 1.619, 24.596], [-7.405, 1.626, 24.199], [-4.105, 4.702, 25.361], [-0.883, 4.59, 24.3], [-10.51, 4.662, 24.343], [-7.466, 4.7, 24.648]]}}, {"contact_face": "(110)", "contact_strains_percent": [-5.5, -5.5], "area_angstrom2": 52.9, "formula": "Cu23Sc24Te27Zn21", "electron_barrier_eV": 0.89, "hole_barrier_eV": 1.07, "interface_energy_J_per_m2": -0.89, "k_mesh": [4, 4, 1], "largest_force_eV_per_angstrom": 0.077, "relaxation_settled": true, "thickest_mixed_layer_angstrom": 3.0, "contact_atoms": 47, "contact_atoms_over_3.6_angstrom_from_the_semiconductors": 27, "structure_from_the_learned_potential": {"lattice_angstrom": [[4.324, 6.115, 0.0], [-4.324, 6.115, 0.0], [1.231, -1.317, 42.448]], "species": ["Sc", "Cu", "Cu", "Sc", "Cu", "Sc", "Sc", "Cu", "Cu", "Cu", "Cu", "Cu", "Zn", "Sc", "Sc", "Te", "Sc", "Te", "Te", "Sc", "Te", "Te", "Te", "Zn", "Zn", "Zn", "Zn", "Te", "Te", "Te", "Te", "Zn", "Zn", "Te", "Te", "Zn", "Zn", "Te", "Te", "Zn", "Zn", "Te", "Te", "Zn", "Zn", "Te", "Te", "Zn", "Zn", "Te", "Te", "Zn", "Zn", "Te", "Zn", "Te", "Zn", "Zn", "Zn", "Te", "Te", "Te", "Te", "Sc", "Sc", "Te", "Sc", "Cu", "Sc", "Cu", "Cu", "Cu", "Cu", "Sc", "Sc", "Sc", "Cu", "Sc", "Cu", "Cu", "Cu", "Cu", "Cu", "Sc", "Sc", "Sc", "Sc", "Cu", "Cu", "Cu", "Cu", "Sc", "Sc", "Sc", "Sc"], "cartesian_positions_angstrom": [[0.937, 10.158, -18.535], [-1.322, 8.248, -18.675], [-1.286, 2.386, -18.911], [0.963, 3.888, -18.64], [-1.39, 6.062, -17.277], [1.055, 6.98, -18.058], [0.31, 0.906, -17.382], [3.006, 4.808, -17.115], [-1.003, 3.708, -16.857], [-0.577, 8.618, -16.369], [-3.203, 4.637, -16.011], [1.384, 2.956, -15.94], [0.792, 5.315, -15.936], [1.8, 8.152, -15.249], [-1.514, 6.7, -14.595], [0.015, 1.178, -14.403], [-1.019, 10.49, -14.297], [-2.563, 4.186, -13.302], [1.087, 6.089, -13.266], [0.158, 3.542, -12.618], [-1.632, 8.473, -12.193], [-0.022, 4.53, -9.846], [0.015, 10.99, -9.819], [-2.003, 9.352, -9.604], [-2.298, 3.46, -9.181], [-0.03, 6.113, -7.555], [-4.292, 6.119, -7.548], [-2.144, 7.668, -7.593], [2.141, 7.597, -7.545], [0.0, 10.701, -5.405], [0.0, 4.586, -5.405], [2.162, 3.057, -5.405], [-2.162, 3.057, -5.405], [-2.162, 7.643, -3.243], [2.162, 7.643, -3.243], [-4.324, 6.115, -3.243], [0.0, 6.115, -3.243], [0.0, 10.701, -1.081], [0.0, 4.586, -1.081], [-2.162, 9.172, -1.081], [-2.162, 3.057, -1.081], [-2.162, 7.643, 1.081], [2.162, 7.643, 1.081], [-4.324, 6.115, 1.081], [0.0, 6.115, 1.081], [0.0, 10.701, 3.243], [0.0, 4.586, 3.243], [-2.162, 9.172, 3.243], [-2.162, 3.057, 3.243], [-2.162, 7.643, 5.405], [2.162, 7.643, 5.405], [-4.324, 6.115, 5.405], [0.0, 6.115, 5.405], [0.001, 10.653, 7.525], [-2.17, 9.15, 7.569], [0.002, 4.577, 7.571], [2.173, 9.151, 7.569], [0.01, 6.264, 9.566], [0.006, 12.261, 9.568], [-2.198, 7.689, 9.798], [2.209, 7.693, 9.8], [-0.003, 10.478, 11.628], [-0.002, 4.918, 11.998], [-2.118, 8.872, 12.542], [2.11, 8.872, 12.552], [-0.003, 1.168, 13.213], [2.182, 5.55, 14.273], [-0.007, 7.141, 13.431], [-2.184, 5.555, 14.272], [-0.006, 3.642, 14.343], [-0.005, 9.573, 14.216], [2.164, 3.238, 15.572], [-2.18, 3.248, 15.585], [-0.013, 1.611, 16.074], [-0.001, 7.678, 15.978], [-0.01, 4.638, 16.846], [2.168, 6.291, 17.0], [-0.008, 10.7, 16.834], [-2.187, 6.288, 16.999], [-0.003, 3.893, 19.585], [-0.028, 6.758, 18.489], [-0.018, 9.994, 19.58], [0.001, 0.569, 18.495], [-2.159, 5.52, 19.655], [-2.166, 8.607, 18.433], [2.133, 5.594, 19.644], [2.147, 8.588, 18.461], [-2.17, 3.246, 21.103], [-2.196, 6.356, 22.41], [2.148, 3.417, 21.093], [2.146, 6.834, 22.09], [0.0, 10.831, 22.182], [0.096, 1.649, 21.005], [-0.017, 4.717, 22.235], [-0.127, 7.763, 21.096]]}, "structure_relaxed_in_r2scan": {"lattice_angstrom": [[4.324, 6.115, 0.0], [-4.324, 6.115, 0.0], [1.276, -1.374, 42.383]], "species": ["Sc", "Cu", "Cu", "Sc", "Cu", "Sc", "Sc", "Cu", "Cu", "Cu", "Cu", "Cu", "Zn", "Sc", "Sc", "Te", "Sc", "Te", "Te", "Sc", "Te", "Te", "Te", "Zn", "Zn", "Zn", "Zn", "Te", "Te", "Te", "Te", "Zn", "Zn", "Te", "Te", "Zn", "Zn", "Te", "Te", "Zn", "Zn", "Te", "Te", "Zn", "Zn", "Te", "Te", "Zn", "Zn", "Te", "Te", "Zn", "Zn", "Te", "Zn", "Te", "Zn", "Zn", "Zn", "Te", "Te", "Te", "Te", "Sc", "Sc", "Te", "Sc", "Cu", "Sc", "Cu", "Cu", "Cu", "Cu", "Sc", "Sc", "Sc", "Cu", "Sc", "Cu", "Cu", "Cu", "Cu", "Cu", "Sc", "Sc", "Sc", "Sc", "Cu", "Cu", "Cu", "Cu", "Sc", "Sc", "Sc", "Sc"], "cartesian_positions_angstrom": [[0.9, 10.124, -18.517], [-1.398, 8.196, -18.581], [-1.313, 2.389, -18.857], [0.943, 3.897, -18.639], [-1.363, 5.965, -17.263], [1.027, 6.967, -18.007], [0.373, 0.893, -17.419], [2.98, 4.878, -17.124], [-0.98, 3.646, -16.796], [-0.527, 8.686, -16.356], [-3.184, 4.662, -16.001], [1.454, 2.936, -15.979], [0.806, 5.262, -15.864], [1.777, 8.145, -15.217], [-1.478, 6.721, -14.604], [0.028, 1.143, -14.485], [-1.013, 10.492, -14.291], [-2.551, 4.191, -13.273], [1.115, 6.114, -13.237], [0.184, 3.541, -12.829], [-1.658, 8.455, -12.173], [-0.028, 4.54, -9.85], [-0.007, 10.984, -9.8], [-2.04, 9.335, -9.636], [-2.285, 3.47, -9.189], [-0.039, 6.092, -7.607], [-4.292, 6.125, -7.559], [-2.14, 7.674, -7.58], [2.132, 7.602, -7.53], [0.0, 10.701, -5.405], [0.0, 4.586, -5.405], [2.162, 3.057, -5.405], [-2.162, 3.057, -5.405], [-2.162, 7.643, -3.243], [2.162, 7.643, -3.243], [-4.324, 6.115, -3.243], [0.0, 6.115, -3.243], [0.0, 10.701, -1.081], [0.0, 4.586, -1.081], [-2.162, 9.172, -1.081], [-2.162, 3.057, -1.081], [-2.162, 7.643, 1.081], [2.162, 7.643, 1.081], [-4.324, 6.115, 1.081], [0.0, 6.115, 1.081], [0.0, 10.701, 3.243], [0.0, 4.586, 3.243], [-2.162, 9.172, 3.243], [-2.162, 3.057, 3.243], [-2.162, 7.643, 5.405], [2.162, 7.643, 5.405], [-4.324, 6.115, 5.405], [0.0, 6.115, 5.405], [-0.0, 10.652, 7.511], [-2.174, 9.142, 7.602], [0.0, 4.577, 7.555], [2.174, 9.143, 7.602], [0.001, 6.236, 9.6], [-0.0, 12.246, 9.586], [-2.201, 7.669, 9.801], [2.201, 7.671, 9.802], [-0.006, 10.411, 11.583], [-0.006, 4.848, 11.978], [-2.135, 8.867, 12.587], [2.125, 8.87, 12.589], [-0.006, 1.111, 13.24], [2.124, 5.575, 14.275], [-0.004, 7.138, 13.426], [-2.136, 5.584, 14.284], [-0.006, 3.639, 14.339], [-0.007, 9.664, 14.225], [2.166, 3.297, 15.605], [-2.182, 3.309, 15.609], [-0.018, 1.663, 16.078], [0.003, 7.726, 15.962], [-0.008, 4.697, 16.825], [2.168, 6.343, 16.983], [-0.008, 10.752, 16.845], [-2.185, 6.356, 16.987], [-0.007, 3.83, 19.57], [-0.024, 6.774, 18.477], [-0.011, 9.922, 19.584], [0.002, 0.606, 18.497], [-2.155, 5.496, 19.595], [-2.158, 8.598, 18.435], [2.132, 5.548, 19.584], [2.134, 8.563, 18.465], [-2.182, 3.302, 21.066], [-2.18, 6.382, 22.328], [2.165, 3.41, 21.06], [2.157, 6.763, 22.069], [0.021, 10.863, 22.118], [0.064, 1.68, 21.02], [-0.02, 4.719, 22.18], [-0.075, 7.775, 21.121]]}}], "notes_on_the_results": {"notes": ["in cells 1 and 2 the two interfaces together are rich in the semiconductor's anions, as the search could choose among a face's endings and add atoms; a real contact with fewer to draw on could have another barrier", "in all of its cells the two crystals have mixed, so the interface isn't abrupt: the barrier there is that of the mixed layer found, and not of the contact's own crystal and face, and the interface energy includes the heat of that reaction, as far as this thin cell and short search let it go", "the search could add or remove atoms at the chemical potentials given, as if from a reservoir, and the interface energy includes what that gained; had the two crystals been their only source, with pure elements left over, the same cells would give −0.18 J/m², or less if those elements reacted in turn", "in cell 2 the thin contact has sheared, changed its structure or lost its order, as most atoms in its middle have left its crystal's sites, and the interface energy includes what that gained", "the calculated gap is 0.2 to 0.4 eV narrower than the measured one"]}, "run_times": ["structure search with the learned potential PET-MAD, 3 runs (95 to 151 atoms): 343 to 786 s each on 16 vCPUs (AMD EPYC, Intel Xeon).", "r²SCAN relaxation in our DFT code, 2 runs (95 to 151 atoms): 143 to 252 s each on 16 vCPUs (Intel Xeon).", "r²SCAN single point in our DFT code (151 atoms): 212 s on 60 vCPUs (AMD EPYC).", "r²SCAN single point in our DFT code (95 atoms): 250 s on 16 vCPUs (Intel Xeon)."]}